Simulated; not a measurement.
{"formula": "SrLa2PtO6", "space_group": "P2_1/c", "property": "band gap under pressure", "method": {"name": "r²SCAN, from cells of slightly less and more volume with the shape and atoms relaxed, at 0 K", "program": "dft", "known_error": "In our tests of r²SCAN on nine mostly stiff crystals without moments, the gap's dE/d ln V was on average 1.0 eV from the measured one and its dE/dP 7 meV per GPa, though a soft crystal's error per GPa can be many times that."}, "notes": ["The slopes leave out spin–orbit coupling, which can change them.", "The remaining notes are on the crystal's structure and ground state.", "In our tests on compounds of Rh, Ir, Pd, Pt or Au with oxygen or a halogen, the gap in r²SCAN was typically 30 to 50% narrower than HSE06's, which may itself be too wide.", "With spin–orbit coupling a gap in r²SCAN is usually too narrow, so it needn't be nearer the real one than the gap without."], "values": {"gap_slope_with_pressure_meV_per_GPa": 18.1, "gap_slope_with_log_volume_eV": -2.49, "least_direct_gap_slope_with_log_volume_eV": -2.69, "hydrostatic_bulk_modulus_GPa": 138}, "structure": {"cell": {"a": 5.748, "b": 6.116, "c": 10.08, "beta": 124.3}, "sites": [["Sr", "2a", 0, 0, 0], ["La", "4e", 0.2651, 0.0581, 0.745], ["Pt", "2d", 0.5, 0, 0.5], ["O", "4e", 0.1504, 0.0633, 0.2769], ["O", "4e", 0.2634, 0.6744, 0.0533], ["O", "4e", 0.411, 0.2219, 0.0761]], "relaxed_in": "r²SCAN", "starting_structure": "a guess, made by putting other elements into a known structure and scaling its cell"}, "ground_state": {"method": "r²SCAN", "program": "dft", "energy_above_hull_meV_per_atom": 38, "band_gap_eV": 2.6, "band_gap_with_spin_orbit_eV": 2.45, "magnetic_order": "none"}, "notes_on_the_results": {"notes": ["With 2% less and more volume (steps of 0.02 in ln V), and the shape and atoms relaxed, the pressure changes by +2.92 and −2.59 GPa, which is a bulk modulus of 138 GPa. Each 1% of volume changes a by 0.28%, b by 0.27% and c by 0.42%, and the angles too.", "The r²SCAN gap changes by +51 meV when squeezed and by −49 meV when stretched, so dE/d ln V is −2.49 eV and dE/dP is 18.1 meV per GPa.", "The least direct gap changes by +57 meV when squeezed and by −51 meV when stretched, so its dE/d ln V is −2.69 eV and its dE/dP is 19.5 meV per GPa."]}, "run_times": {"this_property": ["r²SCAN relaxation in a fixed cell, 9 runs (20 atoms, 140 k-points): from 12 s (1 step) to 75 s (4 steps) on 16 vCPUs, summing to 4.4 min.", "r²SCAN single point with band energies, 3 runs (20 atoms, 36 k-points, bands at 57 k-points): 10 to 16 s each on 16 vCPUs (AMD EPYC), summing to 37 s.", "Together these used 80 vCPU-minutes."]}}